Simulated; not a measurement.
{"formula": "La7Cu3", "space_group": "P6_3mc", "property": "electric field gradients and quadrupole couplings", "method": {"name": "r²SCAN", "program": "dft", "known_error": "These runs use the DFT code's usual PAW data, as the ground state did."}, "notes": ["The gradients are for atoms at rest. Vzz is the tensor's principal value of largest size. A coupling is the size of eQVzz/h, for the isotope's tabulated quadrupole moment Q (Stone, IAEA, INDC(NDS)-0833, 2021). A site's number counts its element's sites in the structure's order.", "The gradients are those of the magnetic state, whose order, uneven filling of the orbitals or slight distortion can give a site a gradient or an asymmetry that the structure's symmetry forbids. Where it makes a site's atoms differ, the largest is given. An NQR line leaves out the hyperfine field of that order, which would split it.", "The remaining notes are on the crystal's structure and ground state.", "r²SCAN can give a metal moments that are too large, or that the real one lacks, and can choose the wrong order."], "caution": "Some of these results are doubtful; see the notes after them.", "structure": {"cell": {"a": 10.355, "c": 6.52}, "sites": [["La", "2b", "1/3", "2/3", 0], ["La", "6c", 0.1265, 0.8735, 0.1645], ["La", "6c", 0.4597, 0.5403, 0.4734], ["Cu", "6c", 0.19, 0.81, 0.7398]], "relaxed_in": "r²SCAN", "starting_structure": "a calculated one from the Alexandria database"}, "values": {"sites": {"La1": {"Vzz_1e21_V_per_m2": -2.39, "asymmetry": 0.0, "isotope": "139La", "quadrupole_coupling_size_MHz": 11.9, "highest_NQR_line_MHz": 2.55}, "La2": {"Vzz_1e21_V_per_m2": 7.12, "asymmetry": 0.98, "isotope": "139La", "quadrupole_coupling_size_MHz": 35.5, "highest_NQR_line_MHz": 6.81}, "La3": {"Vzz_1e21_V_per_m2": 8.62, "asymmetry": 0.65, "isotope": "139La", "quadrupole_coupling_size_MHz": 42.9, "highest_NQR_line_MHz": 8.79}, "Cu": {"Vzz_1e21_V_per_m2": 5.82, "asymmetry": 0.03, "Vzz_axis": "at 46° to its shortest bond (to La)", "isotope": "63Cu", "quadrupole_coupling_size_MHz": 31.0, "highest_NQR_line_MHz": 15.5}}}, "ground_state": {"method": "r²SCAN", "program": "dft", "energy_above_hull_meV_per_atom": null, "magnetic_order": "antiferromagnetic"}, "notes_on_the_results": {"notes": ["Among the atoms of Cu, Vzz lies along 6 different directions.", "At La1, La2 and La3, a coarser mesh of k-points may change the gradient by up to a quarter, or by 0.04 × 10²¹ V/m² where it is small.", "Where the asymmetry is near 1, Vzz's sign and axis say little.", "The remaining notes are on the crystal's structure and ground state.", "We don't give the energy above the hull, which is in doubt."]}, "run_times": {"this_property": ["r²SCAN single point with electric field gradients (20 atoms, 360 k-points, spin-polarised): 14 min on 16 vCPUs (Intel Xeon).", "r²SCAN single point with electric field gradients on a coarser k-mesh as a check (20 atoms, 200 k-points, spin-polarised): 7.9 min on 16 vCPUs (Intel Xeon).", "Together these used 6.0 vCPU-hours."]}}